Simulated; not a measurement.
{"formula": "Y3Ni8Sn", "space_group": "R3m", "property": "magnetic ground state among collinear orders", "method": {"name": "r²SCAN", "program": "dft", "known_error": "On metals of V to Ni other than oxides and halides in our tests, it told rightly whether a magnet has a net moment or is an antiferromagnet in 82 of 96, made strong magnets' net moments 14% too large on average, and gave moments to 13 of 22 that have no magnetic order. Its competing phases and elements may have used any of our builds. Put on one zero, their energies agreed within 0.13 meV per atom in nine of ten, but about one magnetic run in fifty ended in another state."}, "notes": ["The moments are spins alone, and a site's is that within a sphere whose radius is about 0.4 of its atom's shortest bond.", "A label such as Ni4 counts that element's sites, in the structure's order.", "The values with spin–orbit coupling rest on a further run, with no atom moved and the spins started along c. All the others leave it out.", "Moments that are too large can reverse the polarisation's sign, as they do in iron.", "In our tests r²SCAN made most magnetic metals' net moments too large, a few by over half. A weak moment can be several times too large, and even a large one may not be real."], "caution": "Some of these results are doubtful; see the notes after them.", "structure": {"cell": {"a": 5.002, "c": 24.446}, "sites": [["Y", "3a", 0, 0, 0], ["Y", "3a", 0, 0, 0.1273], ["Y", "3a", 0, 0, 0.5083], ["Ni", "3a", 0, 0, 0.3148], ["Ni", "3a", 0, 0, 0.8148], ["Ni", "9b", 0.1668, 0.8332, 0.3985], ["Ni", "9b", 0.1673, 0.8327, 0.8991], ["Sn", "3a", 0, 0, 0.6327]], "relaxed_in": "r²SCAN", "starting_structure": "a calculated one from the Alexandria database"}, "values": {"magnetic_order": "ferromagnetic", "kind_of_order_is_decided_in_this_method": false, "net_moment_μB_per_formula_unit": 0.35, "magnetisation_T": 0.023, "site_moments_μB": {"Ni4": 0.13}, "spin_polarisation_at_fermi_level_percent": -6, "with_spin_orbit": {"net_spin_moment_μB_per_formula_unit": 0.22}, "without_it_on_the_same_k_points": {"net_spin_moment_μB_per_formula_unit": 0.22}}, "ground_state": {"method": "r²SCAN", "program": "dft", "energy_above_hull_meV_per_atom": 77}, "notes_on_the_results": {"notes": ["The polarisation is averaged over about 0.1 eV, and is negative since it favours the minority spin.", "The magnetic order is undecided, since the lowest states are too close to rank with confidence. One of them has no moments, and the values are for another. DFT often gives a metal weak moments that the real one lacks, so this one's may not be real.", "This is the lowest state found from 11 collinear starts. With the full k-points, and relaxed only where that promised a gain, the best other state, which has no moments, lies 0.4 meV per magnetic atom higher. The atoms that count as magnetic here are 3/8 of the Ni."]}}